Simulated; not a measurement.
{"formula": "MnTiV4O12", "space_group": "C2", "property": "refractive index and optical absorption", "method": {"name": "r²SCAN+U by independent particles, moved to HSE06's gap, without excitons, local fields, phonons or spin–orbit coupling", "program": "dft", "known_error": "We have no test on magnets, and in our tests on 54 other crystals with direct gaps over 1.2 eV, it missed the refractive index measured below the gap by 3% on average."}, "notes": ["HSE06 can hold up moments and open a false gap in a compound that is really a metal, as many with one d electron or a mixed valence are.", "The onsets share the error of HSE06's gap. In our tests on 44 magnetic insulators of 3d metals, HSE06 missed the measured gap, mostly an edge of absorption, by 0.7 eV on average, and was usually too wide.", "Coordinates of k are in the reciprocal axes of the conventional cell.", "The remaining notes are on the crystal's structure and ground state.", "In our tests on oxides, the gap in r²SCAN with a U missed measured ones by 0.5 eV on average, and was about as often too wide as too narrow.", "r²SCAN+U can choose the wrong magnetic order, or give one to a crystal that really has none."], "caution": "Some of these results are doubtful; see the notes after them.", "structure": {"cell": {"a": 10.504, "b": 8.954, "c": 5.562, "beta": 107.86}, "sites": [["Mn", "2a", 0, -0.0038, 0], ["Ti", "2b", 0, 0.1739, 0.5], ["V", "4c", 0.2193, 0.6921, 0.0511], ["V", "4c", 0.2197, 0.4872, 0.5696], ["O", "4c", 0.1051, 0.0282, 0.3983], ["O", "4c", 0.1082, 0.1688, 0.8616], ["O", "4c", 0.1272, 0.3317, 0.4704], ["O", "4c", 0.1545, 0.6289, 0.746], ["O", "4c", 0.162, 0.5933, 0.2539], ["O", "4c", 0.1835, 0.879, 0.0763]], "relaxed_in": "r²SCAN+U (U = 1.7 eV on Mn, 1.4 eV on Ti and 1 eV on V)", "starting_structure": "a calculated one from the Alexandria database"}, "values": {"refractive_index_at_long_wavelengths": 2.16, "electronic_permittivity": 4.67, "refractive_index_at_589_nm": 2.32, "refractive_index_at_589_nm_by_polarisation": {"at 34° from c": 2.24, "at 16° from a": 2.35, "along b": 2.36}, "birefringence_at_long_wavelengths": 0.095, "birefringence_at_589_nm": 0.119, "abbe_number": null, "onset_of_direct_absorption_at_1_per_μm_eV": 2.34, "onset_above_band_gap_eV": 0.17, "onset_of_direct_absorption_at_10_per_μm_eV": 3.03, "direct_absorption_at_589_nm_per_μm": 0, "efficiency_of_an_ideal_solar_cell_0.5_μm_thick_by_direct_absorption_percent": 14.8}, "ground_state": {"method": "r²SCAN+U", "program": "dft", "energy_above_hull_meV_per_atom": 58, "magnetic_order": "ferromagnetic", "kind_of_order_is_decided_in_this_method": false}, "notes_on_the_results": {"notes": ["Every transition is moved up by 1.24 eV, which makes the least direct gap 2.23 eV, as in HSE06. The band gap in HSE06 is 2.17 eV, and without phonons nothing is absorbed between the two.", "The transition across r²SCAN+U's least direct gap, at the zone-boundary point k = (0, 0, 0.5), is weak: its Kane energy 2|p|²/m is 0.05 eV, as a mean over polarisations. The first transition at that point whose mean Kane energy is 1 eV or more lies 3.02 eV higher.", "Some polarisation reaches 1 per μm at 2.24 eV, and at 2.59 eV all of them do, a spread of 0.35 eV. The first polarisation lies at 12° from a and the last nearly perpendicular to the ab plane, 85° apart.", "Up to 9 eV, the mean ε₂, smoothed, has peaks of 1.7 at 3.2 eV and 5.8 at 5.4 eV.", "The mean index rises by 0.1840 from 656 to 486 nm, for an Abbe number of 7.2, which doesn't count, since the crystal absorbs at or near those wavelengths.", "Sunlight (AM1.5G) offers 11.1 mA/cm² above the band gap of 2.17 eV, of which a film 500 nm thick on a mirror, with no reflection at its front, absorbs 8.6 by direct transitions. With only the radiative loss of a perfect absorber with that gap, a film's efficiency would be 14.8%. That is as uncertain as the absorption near the edge.", "The shift exceeds the gap that it corrects, so the strength of the absorption near the edge is uncertain. Where that absorption is strong, the index is uncertain too, even at long wavelengths. In a magnet one shift for all transitions is crude, and those within an ion's own shell, which colour many such crystals, are missing.", "The remaining notes are on the crystal's structure and ground state.", "The magnetic order is undecided, since the lowest states are too close to rank with confidence.", "The gap depends on the order: in r²SCAN+U and on the same k-points, another state, with opposed spins and no net moment, has a gap that is 0.27 eV wider."]}, "run_times": {"this_property": ["HSE06 single point with band energies (18 atoms, 36 k-points, bands at 6 k-points, spin-polarised): 1.8 min on 16 vCPUs (AMD EPYC).", "r²SCAN+U single point with independent-particle optics, 2 runs (18 atoms, 168 k-points, spin-polarised): 76 s (1 k-point for the optics, 54 empty bands) and 10 min (84 empty bands) on 16 vCPUs (AMD EPYC).", "Together these used 3.5 vCPU-hours."]}}